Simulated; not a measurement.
{"material": "amorphous Fe₆₇B₂₆P₇", "nominal_atomic_percent": {"B": 26.0, "Fe": 67.0, "P": 7.0}, "how_its_cells_were_made": "The learned potential PET-OMat-S 1.0 cooled 4 melts of about 100 atoms (starting temperature 2300 to 2500 K) at 63 to 69 K/ps, with its pressure corrected to DFT's, to 45% of their starting temperature, and then to 300 K in a few ps. VASP, in r²SCAN at one k-point, with collinear spin from a ferromagnetic start, then relaxed each glass's atoms and volume at 0 K. So fast a quench leaves more disorder than a real glass has, and the composition may really crystallise or unmix.", "cell": "Number 3 of 3. One cell's values scatter about the glass's.", "atoms_in_the_cell": {"B": 27, "Fe": 69, "P": 7}, "structure": {"method": "A learned potential's quench, relaxed in r²SCAN by VASP.", "cubic_cell_side_angstrom": 10.114, "positions_angstrom": {"B": [[9.27, 7.04, 7.82], [6.75, 3.82, 6.47], [2.12, 7.64, 3.38], [8.46, 4.18, 6.18], [4.0, 2.48, 4.11], [8.23, 3.84, 10.04], [1.04, 1.42, 2.01], [4.19, 9.53, 5.81], [9.15, 1.56, 4.72], [1.07, 4.27, 4.23], [4.18, 0.16, 1.6], [1.16, 4.21, 9.47], [4.71, 8.84, 9.0], [2.0, 7.26, 7.2], [0.41, 6.8, 0.97], [3.59, 5.23, 6.2], [0.61, 7.97, 2.43], [9.79, 2.07, 7.74], [9.19, 7.28, 6.06], [9.27, 8.75, 3.16], [3.76, 3.79, 7.32], [2.05, 0.44, 4.66], [6.55, 0.88, 7.91], [7.45, 0.98, 4.91], [7.28, 0.14, 6.48], [4.72, 4.39, 8.77], [3.74, 4.22, 1.45]], "Fe": [[2.59, 5.32, 8.04], [1.63, 3.33, 1.45], [3.22, 3.38, 9.67], [7.67, 3.05, 4.45], [2.29, 7.86, 1.18], [4.78, 0.79, 9.61], [5.35, 5.3, 7.09], [0.3, 0.32, 3.68], [7.82, 7.43, 4.38], [0.16, 9.7, 1.29], [4.87, 8.42, 0.89], [3.6, 6.28, 2.43], [4.78, 5.63, 0.3], [1.9, 2.2, 3.83], [9.38, 5.31, 4.57], [8.77, 0.27, 8.09], [2.4, 0.71, 0.42], [1.0, 0.67, 8.52], [9.09, 8.43, 9.57], [2.38, 3.69, 5.7], [3.77, 2.12, 1.99], [10.1, 3.15, 5.72], [7.98, 2.14, 6.76], [5.53, 3.14, 0.45], [5.96, 1.77, 3.41], [1.06, 5.79, 2.8], [6.28, 9.27, 4.87], [6.84, 4.34, 8.65], [3.02, 4.24, 3.38], [5.54, 9.29, 7.28], [5.35, 2.61, 7.86], [8.9, 9.47, 5.32], [4.63, 5.94, 4.61], [0.77, 6.56, 9.02], [8.38, 6.09, 9.38], [1.51, 3.0, 7.82], [6.05, 6.86, 2.66], [3.96, 7.34, 6.67], [7.49, 2.0, 9.34], [5.96, 7.01, 8.71], [4.1, 8.14, 3.97], [0.26, 7.63, 4.47], [2.22, 8.73, 5.38], [0.34, 5.58, 6.68], [8.16, 0.56, 2.94], [6.83, 5.24, 4.85], [2.17, 6.17, 5.05], [7.73, 2.87, 1.72], [6.26, 0.83, 1.27], [5.5, 4.24, 2.84], [0.64, 0.83, 6.13], [3.0, 9.39, 7.71], [9.97, 2.25, 0.04], [5.59, 1.35, 5.85], [4.01, 0.45, 4.03], [2.23, 5.51, 0.56], [7.82, 5.89, 6.93], [9.8, 2.97, 3.03], [7.76, 8.34, 7.19], [8.84, 6.95, 2.11], [3.31, 7.37, 9.14], [9.83, 4.76, 0.83], [2.32, 9.78, 2.65], [0.37, 8.56, 7.17], [3.17, 1.4, 6.17], [9.42, 4.01, 8.32], [4.91, 3.63, 5.42], [7.04, 5.22, 0.98], [6.77, 9.4, 9.43]], "P": [[6.13, 7.23, 6.03], [7.11, 7.49, 0.65], [1.35, 8.79, 9.43], [5.72, 9.41, 2.77], [7.97, 4.86, 2.91], [3.09, 1.5, 8.41], [8.36, 0.42, 0.55]]}}, "density": {"method": "The volume that VASP's r²SCAN gave after the learned potential's quench.", "known_error": "Against 31 measured amorphous metals it was 3% high on average, and its root-mean-square error in a change was 9%.", "g_per_cm3": 7.0}}